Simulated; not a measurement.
{"formula": "MgCoSiO4", "space_group": "Pnma", "property": "band gap and magnetic moments under pressure", "method": {"name": "r²SCAN+U (U = 2.3 eV on Co), from cells of slightly less and more volume with the shape and atoms relaxed, at 0 K", "program": "dft", "known_error": "In our tests of r²SCAN on nine mostly stiff crystals without moments, the gap's dE/d ln V was on average 1.0 eV from the measured one and its dE/dP 7 meV per GPa, though a soft crystal's error per GPa can be many times that, and those tests say nothing of a magnet's slopes."}, "notes": ["The remaining notes are on the crystal's structure and ground state.", "In our tests on oxides, the gap in r²SCAN with a U missed measured ones by 0.5 eV on average, and was about as often too wide as too narrow.", "r²SCAN+U can choose the wrong magnetic order, or give one to a crystal that really has none."], "structure": {"cell": {"a": 10.2, "b": 6.02, "c": 4.775}, "sites": [["Mg", "4a", 0, 0, 0], ["Co", "4c", 0.2207, 0.25, 0.4885], ["Si", "4c", 0.4054, 0.25, 0.9262], ["O", "4c", 0.0517, 0.25, 0.7264], ["O", "4c", 0.4118, 0.25, 0.2637], ["O", "8d", 0.1631, 0.5334, 0.2769]], "relaxed_in": "r²SCAN+U (U = 2.3 eV on Co)", "starting_structure": "a calculated one from the Materials Project"}, "values": {"gap_slope_with_pressure_meV_per_GPa": -11.2, "gap_slope_with_log_volume_eV": 1.55, "least_direct_gap_slope_with_log_volume_eV": 1.55, "log_moment_slope_with_log_volume": 0.05, "hydrostatic_bulk_modulus_GPa": 139}, "ground_state": {"method": "r²SCAN+U", "program": "dft", "energy_above_hull_meV_per_atom": 13, "band_gap_eV": 3.38, "magnetic_order": "antiferromagnetic"}, "notes_on_the_results": {"notes": ["With 2% less and more volume (steps of 0.02 in ln V), and the shape and atoms relaxed, in the same magnetic order, the pressure changes by +2.90 and −2.66 GPa, which is a bulk modulus of 139 GPa. Each 1% of volume changes a by 0.46%, b by 0.30% and c by 0.23%.", "The r²SCAN+U gap changes by −33 meV when squeezed and by +29 meV when stretched, so dE/d ln V is 1.55 eV and dE/dP is −11.2 meV per GPa.", "The gap stays direct, so the least direct gap has nearly the same slope.", "The integral of the spin density's size, which is 0.42 μB per atom, changes by −0.11% when squeezed and by +0.10% when stretched, so d ln m/d ln V is 0.05."]}, "run_times": {"this_property": ["r²SCAN+U relaxation in a fixed cell, 6 runs (28 atoms, 120 k-points, spin-polarised): from 57 s (2 steps) to 1.9 min (4 steps) on 16 vCPUs, summing to 8.7 min.", "r²SCAN+U single point with band energies, 3 runs (28 atoms, 120 k-points, spin-polarised): from 27 s (bands at 50 k-points) to 54 s (bands at 72 k-points) on 16 vCPUs (AMD EPYC), summing to 2.0 min.", "Together these used 2.9 vCPU-hours."]}}